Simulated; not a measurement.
{"formula": "La5GeSi2", "space_group": "I4/mcm", "property": "phonon-limited electrical resistivity", "method": {"name": "An attempt at harmonic phonons and their coupling to each spin's electrons by linear response in PBEsol, without spin–orbit coupling", "program": "dft", "known_error": "It leaves out magnons and disorder of the spins, and in our tests it gave 0.24 to 0.79 times the measured resistivities of seven magnets that are ordered at 300 K, and Fe's current a polarisation of 21%, against 77% measured in a film (arXiv:2412.20531)."}, "notes": ["It's in PBEsol since we don't run r²SCAN's linear response on magnets.", "The remaining notes are on the crystal's structure and ground state.", "r²SCAN can give a metal moments that are too large, or that the real one lacks, and can choose the wrong order."], "values": {"resistivity_300K_microohm_cm": null}, "structure": {"cell": {"a": 8.045, "c": 14.108}, "sites": [["La", "4c", 0, 0, 0], ["La", "16l", 0.1784, 0.6784, 0.1463], ["Ge", "4a", 0, 0, 0.25], ["Si", "8h", 0.3885, 0.8885, 0]], "relaxed_in": "r²SCAN", "starting_structure": "a calculated one from the Alexandria database"}, "ground_state": {"method": "r²SCAN", "program": "dft", "energy_above_hull_meV_per_atom": 3, "magnetic_order": "ferromagnetic"}, "notes_on_the_results": {"notes": ["No value is given. PBEsol loses its moments, so the response would be of another state than the ground state's. Either state may be the real one."]}, "run_times": {"this_property": ["PBEsol single point, 2 runs (16 atoms): 14 s (3×3×3 k-mesh, spin-polarised) and 40 s (200 k-points) on 4 vCPUs.", "PBEsol single point (16 atoms, 200 k-points, spin-polarised): 26 s on 16 vCPUs (Intel Xeon).", "PBEsol relaxation (16 atoms, 5×5×5 k-mesh, 6 steps): 20 s on 16 vCPUs (Intel Xeon).", "Together these used 16 vCPU-minutes."]}}